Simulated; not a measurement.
{"formula": "NpNiSn", "space_group": "Pnma", "property": "Mössbauer parameters", "of": {"nucleus": "237Np"}, "method": {"name": "r²SCAN", "program": "dft", "known_error": "In our tests its isomer shifts missed 6 measured ones by 6 mm/s on average, of a range of 92."}, "notes": ["The parameters are for atoms at rest. They are calculated with harder PAW data than usual. Velocities are for the γ ray of 59.54 keV. The coupling is eQVzz, for the ground level's tabulated quadrupole moment Q of +3886 mb (Stone, IAEA, INDC(NDS)-0833, 2021).", "The isomer shift is against NpAl₂, from the density at the nucleus by a straight line that is fitted to the measured shifts of 6 sites. So few sites, of which only one is in a metal, make the known error itself unsure. The one of Np(VI) was missed by 16 mm/s when it was left out of the fit. We haven't compared this nucleus's calculated couplings with measured ones.", "Spin–orbit coupling is left out, which can move the gradients at and beside Np and Sn. In our tests it moved some heavy elements' by next to nothing, and Bi's in Bi₂Se₃ by over half.", "The gradients are those of the magnetic state, whose order, uneven filling of the orbitals or slight distortion can give a site a gradient or an asymmetry that the structure's symmetry forbids.", "The remaining notes are on the crystal's structure and ground state.", "A partly filled 5f shell has several states in r²SCAN, and a calculation can end in one that is up to 0.1 eV per atom above the lowest, with another gap and another ranking of the magnetic orders. In our tests, r²SCAN's volumes for metals with moments on uranium, plutonium or americium ran from 6% too small to 15% too large.", "The ground state's moments on neptunium are the spins alone, without the orbital moments that spin–orbit coupling brings. The real moments on neptunium, and their order, may be quite different, and in many such metals they vanish.", "DFT can miss strong correlation in the 5f bands of neptunium, so the real states at the Fermi level may be quite different.", "r²SCAN can give a metal moments that are too large, or that the real one lacks, and can choose the wrong order."], "caution": "The crystal's structure or ground state is in some doubt; see the notes after the results.", "structure": {"cell": {"a": 7.557, "b": 4.618, "c": 7.176}, "sites": [["Np", "4c", 0.0319, 0.25, 0.1858], ["Ni", "4c", 0.3223, 0.25, 0.9257], ["Sn", "4c", 0.1807, 0.25, 0.6003]], "relaxed_in": "r²SCAN", "starting_structure": "a calculated one from the Materials Project"}, "values": {"sites": {"Np": {"isomer_shift_mm_per_s": 9, "quadrupole_coupling_mm_per_s": null}}}, "ground_state": {"method": "r²SCAN", "program": "dft", "energy_above_hull_meV_per_atom": 0, "magnetic_order": "antiferromagnetic"}, "notes_on_the_results": {"notes": ["At Np the calculation gives a quadrupole coupling eQVzz of +37.67 mm/s, from Vzz = +19.3 towards a neighbouring Sn and η = 0.84, with Vzz in 10²¹ V/m².", "No quadrupole coupling is given as a value, since the f shell may be partly filled, and this calculation can't be relied on for which of its orbitals are filled.", "No hyperfine field is given, since at Np it usually comes mostly from the 5f electrons' orbital moment, which needs spin–orbit coupling.", "The remaining notes are on the crystal's structure and ground state.", "A distortion to a lower symmetry strains the crystal by up to 0.4% and shifts atoms by up to 0.01 Å, which is averaged out in the structure that is given."]}, "run_times": {"this_property": ["r²SCAN single point with electric field gradients, 2 runs (24 atoms, spin-polarised, 800 eV cutoff): 34 min (360 k-points) and 78 min (200 k-points) on 32 vCPUs (AMD EPYC)."]}}